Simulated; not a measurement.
{"formula": "Sr2AgHg", "space_group": "Amm2", "property": "Bader charges", "method": {"name": "r²SCAN, with Bader's analysis of the density", "program": "our DFT code", "known_error": "In our tests on over 100 crystals, our DFT code's and VASP's mean charges of an element differed by 0.01 e in the median, and by about 0.3 e at most, in perchlorates, where our DFT code's match a calculation with all the electrons."}, "notes": ["A Bader charge is not an oxidation state: in a salt it's usually smaller, and in an alloy it also counts how the atoms share the space.", "Our own script averages the atoms' charges, and gives any maximum of the density on a bond between two like atoms of a non-metal or metalloid to those atoms.", "Electrons between the atoms, as in an electride, count as an atom's unless the density has a maximum there.", "The values leave out spin–orbit coupling."], "caution": "The crystal's structure or ground state is in some doubt; see the notes after the results.", "values": {"mean_charges_e": {"Sr": 1.3, "Ag": -1.23, "Hg": -1.36}, "mean_basin_volumes_Å3": {"Sr": 23.4, "Ag": 40.3, "Hg": 43.5}}, "structure": {"cell": {"a": 4.841, "b": 4.451, "c": 12.112}, "sites": [["Sr", "2a", 0, 0, 0], ["Sr", "2b", 0.5, 0, 0.2812], ["Ag", "2a", 0, 0, 0.7128], ["Hg", "2b", 0.5, 0, 0.5675]], "relaxed_in": "r²SCAN", "starting_structure": "a calculated one from the Alexandria database"}, "ground_state": {"method": "r²SCAN", "program": "our DFT code", "energy_above_hull_meV_per_atom": 14, "magnetic_order": "none"}, "notes_on_the_results": {"notes": ["The remaining notes are on the crystal's structure and ground state.", "Learned potentials relaxed some other structures of this formula and put them higher, and DFT didn't calculate them, so one may still be lower."]}, "run_times": {"this_property": ["Our DFT code, r²SCAN single point with Bader charges (4 atoms, 1,600 k-points): 87 s on 4 vCPUs (Intel Xeon)."]}}